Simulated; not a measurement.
{"formula": "IrAs3", "space_group": "Im-3", "property": "the elastic constants, and the bulk, shear and Young's moduli, in a hybrid", "method": {"name": "small strains in a hybrid, starting from the crystal as relaxed in B3LYP", "program": "dft", "run_in": "B3LYP", "as_run": ["The DFT code strained the relaxed crystal in B3LYP. Its stresses aren't corrected for its coarse k-mesh, since r²SCAN's gap is so narrow that a strain may close it."], "in_general": "The crystal is strained slightly along each independent direction, in the hybrid that relaxed it and its own magnetic order. Each cell's atoms are relaxed on a coarse k-mesh, and r²SCAN's change of stress on a fine one corrects for that, except in a magnetic or correlated insulator, or where a strain nearly closes r²SCAN's gap. The moduli are Hill's means at 0 K. The DFT code relaxes the crystal and each strained cell's atoms, and gives the stresses. Our own scripts combine them and fit the constants."}, "caution": "Some of these results are doubtful; see the notes after them.", "values": {"bulk_modulus_in_GPa": 128, "shear_modulus_in_GPa": 93, "Young's_modulus_in_GPa": 225}, "structure": {"cell": {"a": 8.618}, "sites": [["Ir", "8c", 0.25, 0.25, 0.25], ["As", "24g", 0, 0.1445, 0.3482]], "relaxed_in": "B3LYP", "starting_structure": "a measured one from the Crystallography Open Database"}, "notes_on_the_results": {"notes": ["The DFT code strained the relaxed crystal in B3LYP. Its stresses aren't corrected for its coarse k-mesh, since r²SCAN's gap is so narrow that a strain may close it.", "Elastic constants in GPa (atoms relaxed under strains of about 1%): C₁₁ = 261, C₁₂ = 61.6, C₄₄ = 89.0.", "A polycrystal, by Hill's mean: bulk modulus 128 GPa, shear modulus 93.2 GPa, Young's modulus 225 GPa, Poisson's ratio 0.21."]}, "run_times": {"this_calculation": ["B3LYP relaxation in a fixed cell for the elastic constants, 3 runs (16 atoms, 3×3×3 k-mesh): from 38 s to 58 s (both of those: 4 steps) on 16 vCPUs, summing to 2.3 min."]}}